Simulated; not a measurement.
{"formula": "Cs4AcPa3O12", "space_group": "Im-3m", "property": "band gap", "method": {"name": "HSE06, without phonons or spin–orbit coupling", "program": "dft", "known_error": "In our tests HSE06 closed several narrow gaps, of up to 0.3 eV, and an optical one of 0.75 eV. A zero can also be false where the real crystal has a lower symmetry."}, "notes": ["The calculation keeps the crystal's symmetry, so it could miss a gap that needs orbitals or charges to order, or atoms to pair.", "The remaining notes are on the crystal's structure and ground state.", "Few compounds of Pa have been made, so a missing competing phase is likelier than usual.", "Without a U, r²SCAN can turn an insulating oxide or halide with moments into a metal.", "r²SCAN can give a metal moments that are too large, or that the real one lacks, and can choose the wrong order."], "caution": "Some of these results are doubtful; see the notes after them.", "structure": {"cell": {"a": 9.04}, "sites": [["Cs", "8c", 0.25, 0.25, 0.25], ["Ac", "2a", 0, 0, 0], ["Pa", "6b", 0, 0.5, 0.5], ["O", "12d", 0.25, 0, 0.5], ["O", "12e", 0.273, 0, 0]], "relaxed_in": "r²SCAN", "starting_structure": "a calculated one from the Alexandria database"}, "values": {"band_gap_eV": 0.0}, "ground_state": {"method": "r²SCAN", "program": "dft", "energy_above_hull_meV_per_atom": 66, "band_gap_eV": 0.0, "band_gap_with_spin_orbit_eV": 0.0, "magnetic_order": "ferromagnetic", "kind_of_order_is_decided_in_this_method": false}, "notes_on_the_results": {"notes": ["HSE06 loses the moments that r²SCAN has, so its result is for a state without any.", "The remaining notes are on the crystal's structure and ground state.", "The magnetic order is undecided, since the lowest states are too close to rank with confidence.", "The ground state's Fermi level lies about 0.4 eV below a gap of about 3.3 eV, with 2 holes between them for every 20 atoms."]}, "run_times": {"this_property": ["HSE06 single point with band energies (20 atoms, 3×3×3 k-mesh, bands at 4 k-points, spin-polarised): 4.6 min on 32 vCPUs (Intel Xeon).", "PBEsol+U single point, 2 runs (20 atoms, 2×2×2 k-mesh, spin-polarised): 28 to 30 s each on 4 vCPUs (Intel Xeon).", "HSE06 single point (20 atoms, 3×3×3 k-mesh, spin-polarised): 91 s on 32 vCPUs (Intel Xeon).", "Together these used 3.3 vCPU-hours."]}}